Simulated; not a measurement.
{"formula": "Mg4GeSi", "space_group": "R-3m", "property": "spin–orbit splittings at the band edges", "method": {"name": "r²SCAN with spin–orbit coupling", "program": "dft", "known_error": "In our tests on 11 semiconductors with no atom heavier than tellurium, r²SCAN's split-off energies were typically 5% under the measured ones (in Carrier and Wei, arXiv:cond-mat/0403409), while its gaps are usually too narrow, and its spin splittings have had only one test against measurement (Sakano et al., arXiv:1205.3005)."}, "notes": ["The bands, and so the gap, were made self-consistent with spin–orbit coupling, with no atom moved.", "The crystal has an inversion, which with time reversal keeps every level twofold, so no band's spins are split.", "Coordinates of k are in the reciprocal axes of the conventional cell."], "caution": "The crystal's structure or ground state is in some doubt; see the notes after the results.", "values": {"r²SCAN_gap_without_the_coupling_eV": 0.43, "r²SCAN_gap_with_the_coupling_eV": 0.38, "valence_top_at": "Γ", "conduction_bottom_at": "zone-boundary point k = (0, 0.5, 1)", "valence_split_off_energy_eV": 0.12, "valence_spin_splitting_meV": 0, "valence_spin_splitting_coefficient_α_eV_Å": 0, "conduction_spin_splitting_meV": 0, "conduction_spin_splitting_coefficient_α_eV_Å": 0}, "structure": {"cell": {"a": 4.492, "c": 21.999}, "sites": [["Mg", "6c", 0, 0, 0.1253], ["Mg", "6c", 0, 0, 0.3752], ["Ge", "3a", 0, 0, 0], ["Si", "3b", 0, 0, 0.5]], "relaxed_in": "r²SCAN", "starting_structure": "a calculated one from the Materials Project"}, "ground_state": {"method": "r²SCAN", "program": "dft", "energy_above_hull_meV_per_atom": 0, "magnetic_order": "none"}, "notes_on_the_results": {"notes": ["Without the coupling, the valence edge at Γ has three levels within 1.7 meV. With it, the second pair of levels there lies 4.7 meV lower than the first, and the third 119 meV lower. That fits one threefold level which the crystal field has split, with a split-off energy of 116 meV, though the levels' orbitals weren't examined.", "Without the coupling, the conduction edge isn't a threefold level that lies clear of the other bands, so it gets no split-off energy.", "The remaining notes are on the crystal's structure and ground state.", "In r²SCAN, a gap as narrow as this crystal's is often half the real one, or less."]}, "run_times": {"this_property": ["r²SCAN+SOC single point with band energies (6 atoms, 108 k-points, with a search for the band edges over many further k-points): 6 s on 16 vCPUs (AMD EPYC)."]}}